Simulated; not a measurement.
{"formula": "BaTi(BO3)2", "space_group": "R-3", "property": "point defect", "of": {"defect": "interstitial Ti"}, "method": {"name": "HSE06 supercell at one k-point, with the atoms held where r²SCAN left them after a search in PBEsol, and corrected for its size, with a higher spin's energy counted from its closed shell's by a second code", "program": "VASP 6.6.1, with our DFT code for the band gap and the permittivities, our DFT code for the energy of a higher spin against its closed shell, and pydefect 0.10.1 for the correction", "known_error": "This sort of defect wasn't checked systematically, but donors' levels deeper than 0.1 eV were 0.3 eV from measured ones on average, and anion vacancies' 0.5 eV. None of those checks against measurement had a state whose energy was counted from its closed shell's by a second code, as one is here."}, "notes": ["Charges from +4 to +2 were calculated, in a supercell of 80 atoms whose images lie 10.1 Å apart. There, at one mean-value k-point, away from Γ, VASP relaxed ten defect structures with PBEsol, and then, with r²SCAN, the best at each charge that the defect held. A relaxation stops, often at its first step in the second functional, once it is predicted to gain under 4 meV more in the first or 8 meV in the second, and that gain is counted. One that runs out of steps may have up to 50 meV left. The size correction (after Kumagai and Oba) uses a static permittivity of 15.0 to 17.6 by axis.", "In such a compound of Ti, HSE06's gap may be too wide as well as too narrow, and the levels' depths err with it.", "The remaining notes are on the crystal's structure and ground state.", "The gap in r²SCAN is typically 20 to 30% too narrow, by our tests."], "caution": "Some of these results are doubtful; see the notes after them.", "structure": {"cell": {"a": 5.039, "c": 16.418}, "sites": [["Ba", "3a", 0, 0, 0], ["Ti", "3b", 0, 0, 0.5], ["B", "6c", 0, 0, 0.2339], ["O", "18f", 0.0239, 0.4671, 0.9035]], "relaxed_in": "r²SCAN", "starting_structure": "a measured one from the Crystallography Open Database"}, "values": {"host_band_gap_eV": 4.24, "stable_charges": null, "transition_levels": [{"charges": "+4/+3", "above_valence_band_eV": 2.26, "below_conduction_band_eV": 1.98}, {"charges": "+3/+2", "above_valence_band_eV": 3.21, "below_conduction_band_eV": 1.03}, {"charges": "+2/+1", "above_valence_band_eV": null, "below_conduction_band_eV": null}, {"charges": "+1/0", "above_valence_band_eV": null, "below_conduction_band_eV": null}]}, "ground_state": {"method": "r²SCAN", "program": "our DFT code", "energy_above_hull_meV_per_atom": 0, "magnetic_order": "none"}, "notes_on_the_results": {"notes": ["The perfect crystal gains by a distortion that a defect or a carrier set off in another calculation, so it is probably unstable at 0 K, and these numbers are for the undistorted form.", "VASP then ran HSE06 on three of the defect's structures and on the perfect cell, with the atoms held. Those are the states that were stable in r²SCAN or might become so, with any other spin that lay lowest in PBEsol but that neither of the two could hold, and the hybrid hasn't tested any other charge. The valence-band top is the perfect cell's highest level, moved by r²SCAN's step from its k-point to the true top, and the gap of 4.2 eV is HSE06's by our DFT code.", "As the Fermi level rises through the gap, the defect's charge seems to go from +4 to +3, then +2, then +1, then 0. (+4/+3) lies 2.26 eV above the valence-band top and 1.98 eV below the conduction-band bottom. (+3/+2) lies 3.21 eV above the valence-band top and 1.03 eV below the conduction-band bottom. (+2/+1) isn't settled: at a charge of +1, a further electron may well be held like the one before it, but this method can't show by how much. (+1/0) isn't settled: at a charge of +1, a further electron may well be held like the one before it, but this method can't show by how much. It isn't known whether the defect can turn negative.", "At a charge of +4, it has 6 O at 1.73 to 2.09 Å, and one B atom has moved 1.3 Å away from it. At a charge of +3, with one unpaired electron and 91% of the atoms' spin on one Ti, it has 6 O at 1.80 to 2.17 Å, and one B atom has moved 1.4 Å away from it. At a charge of +2, with two unpaired electrons and 83% of the atoms' spin on two Ti, it has 6 O at 1.86 to 2.18 Å, and one B atom has moved 1.3 Å away from it.", "Where a closed shell's last filled and first empty orbitals lay close in energy and were at least partly localised, our DFT code relaxed it in r²SCAN both without spin and as a triplet. For the charge of +2, where they lay 0.25 eV apart, the triplet was then relaxed in VASP too, and there it lies 0.33 eV lower than the closed shell, and so takes its place. Our DFT code then ran HSE06 on both spins, each held at its own structure in r²SCAN. The higher spin's energy is VASP's for the closed shell plus our DFT code's difference, and its atoms' spins are our DFT code's, by Hirshfeld's partition. In HSE06 the triplet at +2 is 0.57 eV lower than the closed shell, and takes its place. No state with opposed spins and no net moment was sought.", "At a charge of +2, HSE06 leaves a force of 0.8 eV/Å, net of any in the perfect cell, on an atom, so that state might gain up to some tenths of an eV by relaxing.", "At a charge of +4 at least one starting structure didn't settle, or rearranged the whole cell, and is left out. Where Ti has a partly filled d or f shell, its levels are less sure, since its structures and spins come from semilocal functionals, and a hybrid too can misplace such a shell.", "Each charge's spin was chosen at a k-point that splits degenerate levels, and in PBEsol unless another came close there or a triplet was run as above, so a higher one may be the true one. Only its likeliest places were calculated, so a lower one may have been missed. Only the nearest neighbours are listed, so longer bonds may be left out."]}, "run_times": {"this_property": ["Our DFT code, r²SCAN single point (10 atoms, 81 k-points): 4 s on 4 vCPUs (Intel Xeon 6975P-C).", "Our DFT code, HSE06 single point with band energies (10 atoms, 81 k-points, bands at 1 k-point): 4.9 min on 16 vCPUs (AMD EPYC).", "Our DFT code, r²SCAN single point with band energies (10 atoms, 196 k-points, bands at 4 k-points): 7 s on 4 vCPUs (AMD EPYC).", "Our DFT code, r²SCAN DFPT Γ-point phonons, permittivity and Born charges with their ground state (10 atoms, 162 k-points, further k-points of its own for the field's response): 4 s on one H100 GPU.", "pydefect, finite-size charge corrections, 19 runs: 2 to 3 s each on 4 vCPUs, summing to 47 s.", "Our DFT code, r²SCAN relaxation of a supercell's atoms, to compare its spins, 2 runs (81 atoms, 1 k-point): 56 s (2 steps) and 4.4 min (spin-polarised, 5 steps) on 4 vCPUs (Intel Xeon).", "Our DFT code, HSE06 single point of a supercell, to compare its spins, 2 runs (81 atoms, 1 k-point): 7.6 min and 19 min (spin-polarised) on 4 vCPUs (Intel Xeon).", "Its runs, timed or not, include those on the perfect crystal, and the semilocal search for the defect's structures."]}}